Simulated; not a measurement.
{"material": "amorphous Si₆₀La₂₄B₁₆ oxide", "nominal_atomic_percent": {"B": 5.71, "La": 8.57, "O": 64.29, "Si": 21.43}, "how_its_cells_were_made": "The learned potential PET-MAD-S 1.6 cooled 6 melts of about 98 atoms (starting temperature 4000 to 4500 K) at 110 to 120 K/ps, with its pressure corrected to DFT's, to 45% of their starting temperature, and then to 300 K in a few ps. VASP, in r²SCAN+rVV10 without spin, then relaxed each glass's atoms and volume at 0 K. Springs kept the hot anions from pairing. So fast a quench leaves more disorder than a real glass has, and the composition may really crystallise or unmix.", "cell": "Number 1 of 6. One cell's values scatter about the glass's.", "atoms_in_the_cell": {"B": 6, "La": 8, "O": 63, "Si": 21}, "structure": {"method": "A learned potential's quench, last relaxed in r²SCAN+rVV10 by our DFT code.", "cubic_cell_side_angstrom": 10.976, "positions_angstrom": {"B": [[3.38, 6.02, 9.69], [9.18, 8.27, 4.19], [7.66, 3.81, 7.25], [9.4, 9.75, 10.58], [10.56, 6.79, 8.77], [3.62, 1.3, 7.44]], "La": [[5.0, 4.37, 0.36], [5.21, 10.76, 5.58], [8.52, 4.74, 4.34], [1.05, 2.64, 6.3], [8.49, 6.71, 0.74], [4.29, 4.69, 6.8], [6.71, 1.67, 8.86], [8.11, 7.21, 7.23]], "O": [[9.27, 8.37, 2.76], [8.5, 2.64, 7.4], [0.59, 2.1, 1.83], [2.13, 10.98, 2.52], [3.98, 4.88, 9.31], [6.14, 8.82, 1.12], [8.54, 7.27, 4.81], [10.59, 6.54, 7.4], [6.38, 3.66, 7.7], [9.38, 6.75, 9.43], [3.28, 2.58, 7.35], [1.58, 4.78, 2.55], [0.96, 8.67, 2.57], [4.05, 5.41, 2.82], [5.92, 5.2, 4.79], [7.14, 3.15, 10.81], [4.77, 0.76, 7.91], [8.17, 4.91, 6.7], [6.21, 6.4, 10.41], [9.92, 5.64, 2.67], [8.35, 2.51, 4.81], [5.85, 6.73, 7.7], [0.37, 6.7, 0.94], [6.26, 2.76, 2.29], [7.44, 4.9, 1.72], [9.72, 10.69, 9.68], [1.96, 8.69, 0.11], [0.62, 9.8, 6.6], [10.15, 2.03, 10.53], [3.84, 7.25, 9.3], [10.49, 10.87, 2.59], [4.76, 0.72, 1.85], [0.46, 1.37, 8.28], [3.64, 3.0, 2.39], [3.73, 8.79, 2.16], [2.54, 6.01, 10.79], [3.67, 10.6, 10.74], [2.79, 0.36, 6.7], [0.76, 7.2, 9.33], [9.75, 0.63, 6.12], [10.76, 4.26, 0.67], [8.96, 2.68, 1.81], [2.67, 9.16, 4.41], [3.97, 6.91, 5.02], [4.9, 1.63, 4.37], [3.04, 8.68, 6.75], [1.89, 5.09, 7.17], [10.22, 9.2, 0.55], [9.03, 9.28, 7.28], [10.83, 4.71, 5.52], [7.13, 0.67, 6.5], [9.84, 9.31, 4.79], [1.34, 7.02, 5.42], [2.88, 3.99, 4.81], [5.92, 8.8, 9.36], [4.66, 2.16, 10.53], [5.77, 7.22, 3.0], [8.13, 9.2, 10.59], [2.11, 9.83, 8.78], [6.19, 0.08, 10.72], [0.92, 1.47, 4.37], [5.78, 9.71, 3.69], [1.1, 0.25, 10.68]], "Si": [[2.94, 4.24, 3.26], [5.0, 6.16, 3.93], [4.9, 2.0, 2.84], [4.71, 0.74, 0.24], [10.93, 0.88, 9.68], [5.33, 8.73, 2.54], [1.42, 7.2, 10.79], [8.42, 1.57, 6.08], [0.79, 0.89, 2.91], [10.01, 10.0, 6.27], [2.39, 9.41, 2.83], [0.71, 5.8, 6.36], [7.52, 3.3, 1.39], [10.5, 9.32, 2.18], [6.53, 9.47, 10.69], [10.37, 2.72, 0.97], [0.25, 5.32, 1.83], [2.2, 10.1, 10.34], [5.48, 7.21, 9.19], [2.08, 9.94, 7.21], [2.7, 7.87, 5.38]]}}, "density": {"method": "The volume that VASP's r²SCAN+rVV10 gave after the learned potential's quench.", "known_error": "It was 4% from the measured density (root mean square) in 45 oxide glasses and dense films.", "g_per_cm3": 3.48}, "thermal_conductivity": {"method": "Calculated by the harmonic theory of Allen and Feldman, in r²SCAN+rVV10 without spin, by our plane-wave PAW DFT code. That relaxed the cell's atoms again at its volume, to 0.003 eV/Å, and found its force constants by perturbation theory, at 500 eV and Γ. They were interpolated to 4×4×4 wavevectors, with the long-ranged forces of the Born charges. A mode's diffusivity sums its couplings to the others by the heat flux, and we gave that sum's delta function a Gaussian's standard deviation of 1.4 meV, which is four spacings of the lower half of the modes. The modes have Bose–Einstein statistics, and the structure is frozen at every temperature. Anharmonicity, the long free paths of sound waves, any electrons' heat and a film's interfaces are left out.", "known_error": "It usually reads low, and it failed its check on films. For about 55 bulk oxide glasses at room temperature, it gave a median 0.8 of the measured value, and 0.65 to 1.1 for eight in ten. About a quarter of those were measured as diffusivities, which we multiplied by our own heat capacities. For 19 oxide and nitride films the median was 0.8 too, but that range was 0.5 to 1.6, and it predicted the changes between one laboratory's films no better than assuming none. In–Zn and In–Ga–Zn oxides read 0.45 to 0.75, and no oxide of Hf or Zr could be checked. Other temperatures are nearly unchecked, and the cold values can be much lower still, as Si₃N₄'s was at 100 K.", "at_300_k_w_per_m_k": 0.642, "along_x_y_and_z_at_300_k_w_per_m_k": [0.672, 0.637, 0.616], "by_temperature_w_per_m_k": {"100 K": 0.345, "150 K": 0.462, "200 K": 0.541, "250 K": 0.599, "300 K": 0.642, "400 K": 0.702, "500 K": 0.74, "600 K": 0.765}}, "dielectric_response": {"method": "Perturbation theory in r²SCAN+rVV10 by our DFT code, on a shifted 2×2×2 mesh, with the ions' part from the harmonic modes at Γ. One soft mode can dominate that part in a cell.", "known_error": "These weren't themselves checked against measurements. In 356 oxide cells both constants were a median 2% above those of a method in VASP, whose static constant erred by about 25% against measured oxides. That one was 1.6 to 1.8 times too high for five of nine films with much La or Zr, and only 0.4 to 0.6 of the four highest measured constants, those of Nb₂O₅, SrTa₂O₆, LaLuO₃ and a bismuth borate.", "electronic_dielectric_constant": 2.75, "static_dielectric_constant": 8.24, "mean_born_charges_e": {"B": 2.17, "La": 3.93, "O": -1.81, "Si": 3.32}}, "run_times": ["r²SCAN+rVV10 relaxation, perturbation theory with a field and Allen–Feldman sums in our DFT code (98 atoms): 434 s on 16 vCPUs (AMD EPYC)."]}